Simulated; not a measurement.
{"material": "amorphous Al₈₇Mg₁₃ oxide", "nominal_atomic_percent": {"Al": 35.73, "Mg": 5.34, "O": 58.93}, "how_its_cells_were_made": "The learned potential PET-MAD-S 1.6 cooled 6 melts of about 101 atoms (starting temperature 3100 to 3500 K) at 68 to 77 K/ps, with its pressure corrected to DFT's, to 45% of their starting temperature, and then to 300 K in a few ps. VASP, in r²SCAN+rVV10 without spin, then relaxed each glass's atoms and volume at 0 K. Springs kept the hot anions from pairing. So fast a quench leaves more disorder than a real glass has, and the composition may really crystallise or unmix.", "cell": "Number 2 of 6. One cell's values scatter about the glass's.", "atoms_in_the_cell": {"Al": 36, "Mg": 6, "O": 60}, "structure": {"method": "A learned potential's quench, last relaxed in r²SCAN+rVV10 by our DFT code.", "cubic_cell_side_angstrom": 10.378, "positions_angstrom": {"Al": [[3.09, 8.55, 0.51], [7.02, 6.39, 4.9], [5.04, 6.26, 2.08], [9.07, 8.88, 8.8], [3.27, 9.41, 5.86], [9.08, 1.4, 8.91], [0.25, 8.26, 6.57], [2.11, 5.86, 6.49], [6.24, 2.73, 8.13], [3.78, 2.08, 6.93], [6.8, 0.51, 3.53], [9.6, 6.11, 8.63], [9.2, 10.05, 1.27], [1.54, 0.04, 8.24], [4.1, 9.52, 2.83], [7.07, 8.26, 2.87], [3.44, 4.28, 4.13], [7.65, 6.39, 0.65], [9.75, 4.44, 2.5], [3.63, 8.26, 8.33], [4.91, 2.4, 2.52], [7.18, 5.71, 7.77], [1.09, 1.78, 2.3], [6.28, 3.35, 5.03], [10.19, 7.03, 4.14], [3.06, 1.66, 4.43], [8.77, 9.34, 5.03], [7.78, 1.12, 6.04], [0.52, 6.55, 1.15], [0.04, 1.87, 4.71], [2.62, 3.94, 1.35], [6.1, 8.91, 10.17], [2.08, 5.84, 9.3], [7.64, 2.37, 0.92], [0.91, 3.04, 7.54], [4.96, 1.55, 10.21]], "Mg": [[5.08, 4.4, 10.05], [0.11, 3.64, 0.08], [2.79, 6.97, 3.4], [1.27, 9.45, 3.17], [9.31, 4.55, 5.66], [6.54, 8.78, 6.96]], "O": [[5.81, 9.43, 3.23], [4.51, 8.79, 6.94], [8.79, 3.63, 1.19], [3.61, 5.26, 2.51], [0.97, 4.85, 1.73], [9.37, 8.72, 0.19], [2.77, 6.79, 7.9], [0.34, 5.5, 9.78], [7.23, 9.13, 8.82], [7.74, 1.69, 7.71], [4.59, 1.95, 8.54], [7.26, 1.98, 4.59], [3.08, 8.83, 4.22], [9.67, 5.36, 3.99], [3.12, 3.1, 5.54], [7.33, 4.7, 5.21], [3.14, 4.76, 10.17], [2.05, 1.68, 7.71], [6.9, 7.96, 1.12], [10.21, 2.78, 3.22], [8.85, 5.21, 7.36], [3.67, 0.7, 5.83], [1.66, 4.63, 7.68], [1.72, 9.31, 6.8], [6.49, 2.58, 9.97], [10.34, 7.64, 8.27], [10.07, 2.8, 8.79], [1.95, 7.19, 0.22], [7.94, 6.42, 9.29], [5.57, 2.66, 6.46], [8.19, 9.83, 2.84], [0.08, 3.03, 5.99], [4.62, 7.97, 9.75], [2.74, 9.79, 1.73], [6.12, 5.47, 0.94], [2.71, 2.98, 3.05], [6.64, 6.86, 6.55], [6.1, 6.71, 3.44], [3.03, 5.75, 5.01], [2.65, 9.48, 9.25], [9.14, 6.19, 1.56], [10.14, 0.04, 8.53], [6.57, 1.78, 2.2], [8.23, 7.64, 4.27], [8.57, 1.04, 0.21], [6.08, 4.5, 8.31], [4.31, 0.97, 3.34], [1.47, 0.99, 4.08], [0.05, 8.76, 4.7], [4.09, 7.77, 1.97], [0.23, 0.28, 2.0], [0.64, 6.65, 5.83], [0.92, 7.38, 2.76], [8.89, 8.8, 6.76], [5.12, 3.64, 3.78], [9.35, 0.68, 5.38], [7.06, 10.0, 5.41], [4.31, 2.8, 0.94], [1.54, 2.55, 0.81], [5.32, 10.36, 0.36]]}}, "density": {"method": "The volume that VASP's r²SCAN+rVV10 gave after the learned potential's quench.", "known_error": "It was 4% from the measured density (root mean square) in 45 oxide glasses and dense films.", "g_per_cm3": 3.09}, "thermal_conductivity": {"method": "Calculated by the harmonic theory of Allen and Feldman, in r²SCAN+rVV10 without spin, by our plane-wave PAW DFT code. That relaxed the cell's atoms again at its volume, to 0.003 eV/Å, and found its force constants by perturbation theory, at 500 eV and Γ. They were interpolated to 4×4×4 wavevectors, with the long-ranged forces of the Born charges. A mode's diffusivity sums its couplings to the others by the heat flux, and we gave that sum's delta function a Gaussian's standard deviation of 1.5 meV, which is four spacings of the lower half of the modes. The modes have Bose–Einstein statistics, and the structure is frozen at every temperature. Anharmonicity, the long free paths of sound waves, any electrons' heat and a film's interfaces are left out.", "known_error": "It usually reads low, and it failed its check on films. For about 55 bulk oxide glasses at room temperature, it gave a median 0.8 of the measured value, and 0.65 to 1.1 for eight in ten. About a quarter of those were measured as diffusivities, which we multiplied by our own heat capacities. For 19 oxide and nitride films the median was 0.8 too, but that range was 0.5 to 1.6, and it predicted the changes between one laboratory's films no better than assuming none. In–Zn and In–Ga–Zn oxides read 0.45 to 0.75, and no oxide of Hf or Zr could be checked. Other temperatures are nearly unchecked, and the cold values can be much lower still, as Si₃N₄'s was at 100 K.", "cautions": ["Some of these results are doubtful; see the notes after them."], "at_300_k_w_per_m_k": 1.51, "along_x_y_and_z_at_300_k_w_per_m_k": [1.33, 1.48, 1.71], "by_temperature_w_per_m_k": {"100 K": 0.579, "150 K": 0.922, "200 K": 1.18, "250 K": 1.37, "300 K": 1.51, "400 K": 1.68, "500 K": 1.78, "600 K": 1.84}, "notes_on_the_results": {"cautions": ["In this cell, halving or doubling the Gaussian changes the value at 100 K by 10%."]}}, "dielectric_response": {"method": "Perturbation theory in r²SCAN+rVV10 by our DFT code, on a shifted 2×2×2 mesh, with the ions' part from the harmonic modes at Γ. One soft mode can dominate that part in a cell.", "known_error": "These weren't themselves checked against measurements. In 356 oxide cells both constants were a median 2% above those of a method in VASP, whose static constant erred by about 25% against measured oxides. That one was 1.6 to 1.8 times too high for five of nine films with much La or Zr, and only 0.4 to 0.6 of the four highest measured constants, those of Nb₂O₅, SrTa₂O₆, LaLuO₃ and a bismuth borate.", "electronic_dielectric_constant": 2.77, "static_dielectric_constant": 7.85, "mean_born_charges_e": {"Al": 2.71, "Mg": 2.0, "O": -1.83}}, "run_times": ["r²SCAN+rVV10 relaxation, perturbation theory with a field and Allen–Feldman sums in our DFT code (102 atoms): 363 s on 16 vCPUs (AMD EPYC)."]}